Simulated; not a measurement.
{"formula": "CdTe", "space_group": "F-43m", "property": "the optical frequencies, with the atoms that move in each", "method": {"name": "lattice dynamics at Γ, starting from the crystal as relaxed in HSE06", "program": "our DFT code", "run_in": "HSE06", "as_run": ["Our DFT code calculated the vibrations at Γ by perturbation theory in HSE06, for the relaxed crystal."], "in_general": "The harmonic frequencies at the zone centre of the primitive cell are calculated in the ground state's own method and magnetic order, for a metal or an insulator. They leave out the longitudinal shift, anharmonicity and the rest of the zone, so they can't show that a crystal is stable. Against 15 or more crystals' measurements, r²SCAN's and HSE06's highest frequency was typically 2 or 3% off, more if soft. Our DFT code gives the force constants, or VASP the forces on displaced atoms, from which our own scripts take them. The scripts impose the crystal's symmetry and the acoustic sum rule, and find the modes."}, "notes": ["Our DFT code calculated the vibrations at Γ by perturbation theory in HSE06, for the relaxed crystal."], "values": {"lowest_optical_vibration_at_Γ_in_cm⁻¹": 135, "highest_vibration_at_Γ_without_the_longitudinal_shift_in_cm⁻¹": 135}, "structure": {"cell": {"a": 6.573}, "sites": [["Cd", "4a", 0, 0, 0], ["Te", "4c", 0.25, 0.25, 0.25]], "relaxed_in": "HSE06", "starting_structure": "a measured one from the Crystallography Open Database"}, "notes_on_the_results": {"notes": ["Optical vibrations at Γ in cm⁻¹: 135 (×3). Its kinetic energy is 53% Cd and 47% Te. In a polar crystal these are the transverse frequencies.", "Each element's frequency in cm⁻¹, if one of its atoms moved in every primitive cell, all in step, with the other atoms held, as a root mean square over sites and directions: Cd 99 and Te 92. The root mean square of all the frequencies at Γ, with the three acoustic ones as zero, is 96 cm⁻¹."]}, "run_times": {"this_calculation": ["Our DFT code, HSE06 DFPT Γ-point phonons with their ground state (2 atoms, 7×7×7 k-mesh): 3.2 min on 16 vCPUs (Intel Xeon)."]}}